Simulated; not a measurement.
{"formula": "Cs3Ho3US8", "space_group": "R-3m", "property": "magnetic ground state among collinear orders", "method": {"name": "r²SCAN+rVV10", "program": "Our DFT code, and our DFT code for spin–orbit coupling", "known_error": "On compounds of Ce, Yb and the actinides in our tests, it told rightly whether a magnet has a net moment or is an antiferromagnet in 29 of 41, and gave moments to 30 of 43 that have no magnetic order. Its competing phases and elements may have used any of our builds. Put on one zero, their energies agreed within 0.13 meV per atom in nine of ten, but about one magnetic run in fifty ended in another state."}, "notes": ["The moments are spins alone, and a site's is that within a sphere whose radius is about 0.4 of its atom's shortest bond.", "The values with spin–orbit coupling rest on a further run, with no atom moved and the spins started along c. All the others leave it out. A small change in an actinide's spin doesn't show that the coupling matters little.", "Ho is calculated as trivalent, with its 4f electrons held in the core, so their moment and levels are left out. Its PAW file is pslibrary's, regenerated with an added f projector that was set by agreement with VASP.", "A partly filled 5f shell has several states in r²SCAN, and a calculation can end in one that is up to 0.1 eV per atom above the lowest, with another gap and another ranking of the magnetic orders.", "The moments on uranium are the spins alone, without the orbital moment, which opposes the spin and is usually as large or larger. The real moments on uranium, and their order, may be quite different, or they may vanish.", "The fillings of the 5f orbitals in these states weren't compared, so some of the difference between them may not be a coupling of the spins.", "r²SCAN puts the filled 5f levels of uranium too high and the empty ones too low, so the real gap may be much wider than r²SCAN's."], "caution": "Some of these results are doubtful; see the notes after them.", "values": {"magnetic_order_without_4f_moments": "antiferromagnetic", "kind_of_order_is_decided_in_this_method": true, "net_moment_without_4f_moments_μB_per_formula_unit": 0.0, "site_moments_without_4f_moments_μB": {"U": [1.89, -1.89]}, "with_spin_orbit": {"sizes_of_spin_moments_without_4f_moments_μB": {"U": 1.77}}, "without_it_on_the_same_k_points": {"sizes_of_spin_moments_without_4f_moments_μB": {"U": 1.89}}, "list_of_orders_from_another_structure_or_filling": [{"order": "the ground state's order (spins opposed in 2/3 of the U–U pairs at 8.00 Å and 2/3 at 9.35 Å)", "energy_meV_per_magnetic_atom": -86}, {"order": "spins opposed in 2/3 of the U–U pairs at 8.00 Å and 1/3 at 9.35 Å", "energy_meV_per_magnetic_atom": -86}, {"order": "parallel spins", "energy_meV_per_magnetic_atom": 0}, {"order": "spins opposed in none of the U–U pairs at 8.00 Å and all at 9.35 Å", "energy_meV_per_magnetic_atom": 0.0}]}, "structure": {"cell": {"a": 8.003, "c": 24.397}, "sites": [["Cs", "9d", 0.5, 0, 0.5], ["Ho", "9e", 0.5, 0, 0], ["U", "3a", 0, 0, 0], ["S", "6c", 0, 0, 0.2736], ["S", "18h", 0.1658, 0.8342, 0.06]], "relaxed_in": "r²SCAN+rVV10", "starting_structure": "a calculated one from the Alexandria database"}, "ground_state": {"method": "r²SCAN+rVV10", "program": "Our DFT code, and our DFT code for spin–orbit coupling", "energy_above_hull_meV_per_atom": 0}, "notes_on_the_results": {"notes": ["The earlier builds can't add it with PAW files that hold 4f electrons in the core. The runs started from the ground state's moments, but not from its filling of the f orbitals, and may have ended in another. The two runs' gaps are 0.85 eV with the coupling and 0.88 eV without it, and the gap that is given adds that change to the ground state's own. The run with the coupling was started afresh, and also from the state without it. They ended up to 4.2 meV per atom apart, and the lowest is given, though there may be lower states. That one has probably filled other f orbitals than the run without the coupling, so its changes include that. The spins' common axis was held where it started, and another may be lower in energy.", "By their coarse meshes of k-points, the list's energies can be several meV off.", "Spins are opposed in 2/3 of the U–U pairs at 8.00 Å and in 2/3 at 9.35 Å. The spins form alternating (012) layers, 6.0 Å apart. With its spins parallel, the net moment is 2.00 μB per formula unit, which counts the spin outside the spheres too.", "This is the lowest state found from seven collinear starts. The list's distances and energies, per U, are from rougher runs with fewer k-points, on the structure to which parallel spins first relaxed. With the two compared states relaxed and with the full k-points, this state lies 33 meV per U below parallel spins. The list leaves out the state without moments, which lies at +945. In the list, the states at 0 and 0.0 are metals.", "Parallel spins gain 51 meV per U on leaving the crystal's symmetry, under which the electrons share a degenerate level's orbitals equally. That comes from filling some of those orbitals rather than others, together with the distortion, and mostly from the filling if the atoms hardly move. The comparison of the orders allows for it.", "Spin–orbit coupling, which the search of orders leaves out, splits an f shell's levels by itself, so the real crystal may gain nothing by distorting.", "The list is from before parallel spins gained 51 meV per U, so its differences hold much of that gain, and aren't couplings of the spins."]}}